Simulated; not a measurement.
{"series": "Guests on F's site in AlF3 (R-3c)", "what_changes": "the guest", "about": "These values are gathered from the members' own records, and the series may have further members that aren't given here. A pair of members is compared in the methods that have both. The methods disagree on it if two put it in opposite orders, each by more than any stated margin, and it's otherwise too close to tell if one is within that margin. Signs are counted likewise. A percentage is null where the mean size is within the margin. Agreement between methods doesn't show that they're right.", "quantities": [{"quantity": "the donor level, at which it stops being positive, in eV below the conduction-band bottom", "methods_and_checks": ["Each member is one guest atom in a supercell at one k-point, corrected for the cell's size, and usually by a larger cell in r²SCAN, which in narrow gaps has four. With VASP its structures were searched for in PBEsol and relaxed in r²SCAN, with rVV10 where that is named. The hybrids HSE06 and DD-RSH-CAM, in our DFT code, start mainly from those and from each other's, and r²SCAN's levels are set against HSE06's band edges, so the three aren't independent. Spin–orbit coupling is left out. Where an element has several sites, members may be on different ones. A value that isn't settled is left out, and the members' own records have further doubts. On 104 measured levels r²SCAN was 14% of the gap off on average, which passed our mark. It missed on 3d metals on a site and in Ge. On 105 measured levels HSE06 was 13% of the gap off on average, which passed our mark. It missed on 3d metals on a site, on interstitials and in Ge. On 98 measured levels DD-RSH-CAM was 16% of the gap off on average, which passed our mark. It missed on 3d metals on a site, on interstitials, in Ge, on single acceptors, on interstitial hydrogen and on 3d metals. The tests of the method as it's run here weren't blind: the calculation, and our rules for which values count, were refined after results on those cases had been seen, though nothing was fitted to them. In earlier blind tests against measurement, all three passed our mark on hydrogen and missed it on single donors, and r²SCAN passed it on 3d metals and missed it on single acceptors. A level in the gap is never negative, so the tally of signs says nothing here."], "members": [{"member": "H", "note": "It is (+2/0) in each method.", "r²SCAN": 6.19, "HSE06": 6.08, "DD-RSH-CAM": 7.81}, {"member": "C", "r²SCAN": 5.79, "HSE06": 5.53, "DD-RSH-CAM": 7.5}, {"member": "N", "r²SCAN": 7.8, "HSE06": 7.92, "DD-RSH-CAM": 9.62}, {"member": "O", "r²SCAN": 8.62, "HSE06": 8.72, "DD-RSH-CAM": 10.22}, {"member": "Si", "r²SCAN": 3.49, "HSE06": 3.38, "DD-RSH-CAM": 5.09}, {"member": "S", "r²SCAN": 6.84, "HSE06": 6.65, "DD-RSH-CAM": 8.59}, {"member": "Cl", "r²SCAN": 8.07, "HSE06": 8.26, "DD-RSH-CAM": 10.21}, {"member": "As", "r²SCAN": 5.06, "HSE06": 5.17, "DD-RSH-CAM": 6.89}, {"member": "Se", "r²SCAN": 6.21, "HSE06": 6.15, "DD-RSH-CAM": 8.1}, {"member": "Br", "note": "It isn't settled in DD-RSH-CAM. It has no larger supercell.", "r²SCAN": 7.18, "HSE06": 7.27}], "agreement": {"margin": 0.05, "all methods": {"on_each_member's_sign": {"agree": 10, "disagree": 0}, "on_each_pair's_order": {"agree": 43, "disagree": 0, "too_close_to_tell": 2}}, "HSE06 against r²SCAN": {"on_each_member's_sign": {"agree": 10, "disagree": 0}, "on_each_pair's_order": {"agree": 44, "disagree": 0, "too_close_to_tell": 1}, "mean_difference": -0.012, "mean_absolute_difference_as_percent_of_the_mean_size": 2.1, "mean_absolute_difference_in_changes_between_members_as_percent_of_their_mean_size": 10.0}, "DD-RSH-CAM against r²SCAN": {"on_each_member's_sign": {"agree": 9, "disagree": 0}, "on_each_pair's_order": {"agree": 34, "disagree": 0, "too_close_to_tell": 2}, "mean_difference": 1.77, "mean_absolute_difference_as_percent_of_the_mean_size": 27.5, "mean_absolute_difference_in_changes_between_members_as_percent_of_their_mean_size": 10.4}}}, {"quantity": "the acceptor level, at which it turns negative, in eV above the valence-band top", "methods_and_checks": ["Each member is one guest atom in a supercell at one k-point, corrected for the cell's size, and usually by a larger cell in r²SCAN, which in narrow gaps has four. With VASP its structures were searched for in PBEsol and relaxed in r²SCAN, with rVV10 where that is named. The hybrids HSE06 and DD-RSH-CAM, in our DFT code, start mainly from those and from each other's, and r²SCAN's levels are set against HSE06's band edges, so the three aren't independent. Spin–orbit coupling is left out. Where an element has several sites, members may be on different ones. A value that isn't settled is left out, and the members' own records have further doubts. On 104 measured levels r²SCAN was 14% of the gap off on average, which passed our mark. It missed on 3d metals on a site and in Ge. On 105 measured levels HSE06 was 13% of the gap off on average, which passed our mark. It missed on 3d metals on a site, on interstitials and in Ge. On 98 measured levels DD-RSH-CAM was 16% of the gap off on average, which passed our mark. It missed on 3d metals on a site, on interstitials, in Ge, on single acceptors, on interstitial hydrogen and on 3d metals. The tests of the method as it's run here weren't blind: the calculation, and our rules for which values count, were refined after results on those cases had been seen, though nothing was fitted to them. In earlier blind tests against measurement, all three passed our mark on hydrogen and missed it on single donors, and r²SCAN passed it on 3d metals and missed it on single acceptors. A level in the gap is never negative, so the tally of signs says nothing here."], "members": [{"member": "H", "note": "None was found in each method."}, {"member": "C", "r²SCAN": 6.75, "HSE06": 6.76, "DD-RSH-CAM": 10.18}, {"member": "N", "r²SCAN": 7.03, "HSE06": 7.03, "DD-RSH-CAM": 10.74}, {"member": "O", "r²SCAN": 5.23, "HSE06": 5.18, "DD-RSH-CAM": 8.9}, {"member": "Si", "r²SCAN": 8.42, "HSE06": 8.32, "DD-RSH-CAM": 11.63}, {"member": "S", "r²SCAN": 6.5, "HSE06": 6.39, "DD-RSH-CAM": 9.76}, {"member": "Cl", "note": "None was found in r²SCAN and HSE06. None is counted, though there may be one, in DD-RSH-CAM."}, {"member": "As", "r²SCAN": 7.39, "HSE06": 7.43, "DD-RSH-CAM": 10.63}, {"member": "Se", "r²SCAN": 6.8, "HSE06": 6.73, "DD-RSH-CAM": 10.06}, {"member": "Br", "note": "None was found in r²SCAN and HSE06. It isn't settled in DD-RSH-CAM. It has no larger supercell."}], "agreement": {"margin": 0.05, "all methods": {"on_each_member's_sign": {"agree": 7, "disagree": 0}, "on_each_pair's_order": {"agree": 19, "disagree": 1, "too_close_to_tell": 1}}, "HSE06 against r²SCAN": {"on_each_member's_sign": {"agree": 7, "disagree": 0}, "on_each_pair's_order": {"agree": 20, "disagree": 0, "too_close_to_tell": 1}, "mean_difference": -0.04, "mean_absolute_difference_as_percent_of_the_mean_size": 0.8, "mean_absolute_difference_in_changes_between_members_as_percent_of_their_mean_size": 6.4}, "DD-RSH-CAM against r²SCAN": {"on_each_member's_sign": {"agree": 7, "disagree": 0}, "on_each_pair's_order": {"agree": 19, "disagree": 1, "too_close_to_tell": 1}, "mean_difference": 3.4, "mean_absolute_difference_as_percent_of_the_mean_size": 49.4, "mean_absolute_difference_in_changes_between_members_as_percent_of_their_mean_size": 21.8}}}, {"quantity": "formation energy from the elements at 0 K, with the Fermi level in mid-gap, in eV", "methods_and_checks": ["The guest comes from its element at 0 K, and any atom that it replaces returns to its own, so no compound limits their chemical potentials. The Fermi level is in the middle of HSE06's gap, and each method has its own lowest charge there. The elements have r²SCAN's structures and magnetic orders in each method, but for weak moments and moves worth under 0.05 eV, and any change that r²SCAN found in a larger supercell is added in each. Unless it's noted otherwise, the r²SCAN and rev-vdW-DF2 values are VASP's, shifted by our DFT code's difference from it on single points in r²SCAN. The HSE06 value comes from the same code and supercells as its levels, with no dispersion forces. The rev-vdW-DF2 value comes from single points in VASP on r²SCAN's structures and spins, at each charge within 0.5 eV of the lowest in r²SCAN. HSE06's and rev-vdW-DF2's formation energies haven't been checked against measurements."], "members": [{"member": "H", "r²SCAN": 5.24, "HSE06": 5.07, "rev-vdW-DF2": 4.96}, {"member": "C", "r²SCAN": 11.2, "HSE06": 11.18, "rev-vdW-DF2": 10.9}, {"member": "N", "r²SCAN": 7.71, "rev-vdW-DF2": 7.73}, {"member": "O", "r²SCAN": 3.76, "HSE06": 3.77, "rev-vdW-DF2": 3.52}, {"member": "Si", "note": "The shift of VASP's values is 0.21 eV downwards.", "r²SCAN": 9.58, "HSE06": 9.43, "rev-vdW-DF2": 8.79}, {"member": "S", "r²SCAN": 7.05, "HSE06": 7.07, "rev-vdW-DF2": 6.85}, {"member": "Cl", "r²SCAN": 4.06, "HSE06": 4.18, "rev-vdW-DF2": 3.78}, {"member": "As", "r²SCAN": 9.83, "HSE06": 9.84, "rev-vdW-DF2": 9.28}, {"member": "Se", "r²SCAN": 7.87, "HSE06": 7.85, "rev-vdW-DF2": 7.68}, {"member": "Br", "note": "It has no larger supercell.", "r²SCAN": 5.83, "HSE06": 5.82, "rev-vdW-DF2": 5.66}], "agreement": {"margin": 0.1, "all methods": {"on_each_member's_sign": {"agree": 10, "disagree": 0}, "on_each_pair's_order": {"agree": 44, "disagree": 0, "too_close_to_tell": 1}}, "rev-vdW-DF2 against r²SCAN": {"on_each_member's_sign": {"agree": 10, "disagree": 0}, "on_each_pair's_order": {"agree": 44, "disagree": 0, "too_close_to_tell": 1}, "mean_difference": -0.298, "mean_absolute_difference_as_percent_of_the_mean_size": 4.2, "mean_absolute_difference_in_changes_between_members_as_percent_of_their_mean_size": 7.9}, "HSE06 against r²SCAN": {"on_each_member's_sign": {"agree": 9, "disagree": 0}, "on_each_pair's_order": {"agree": 36, "disagree": 0}, "mean_difference": -0.0233, "mean_absolute_difference_as_percent_of_the_mean_size": 0.8, "mean_absolute_difference_in_changes_between_members_as_percent_of_their_mean_size": 3.0}}}, {"quantity": "its charge with the Fermi level in mid-gap", "methods_and_checks": ["Each member is one guest atom in a supercell at one k-point, corrected for the cell's size, and usually by a larger cell in r²SCAN, which in narrow gaps has four. With VASP its structures were searched for in PBEsol and relaxed in r²SCAN, with rVV10 where that is named. The hybrids HSE06 and DD-RSH-CAM, in our DFT code, start mainly from those and from each other's, and r²SCAN's levels are set against HSE06's band edges, so the three aren't independent. Spin–orbit coupling is left out. Where an element has several sites, members may be on different ones. A value that isn't settled is left out, and the members' own records have further doubts. On 104 measured levels r²SCAN was 14% of the gap off on average, which passed our mark. It missed on 3d metals on a site and in Ge. On 105 measured levels HSE06 was 13% of the gap off on average, which passed our mark. It missed on 3d metals on a site, on interstitials and in Ge. On 98 measured levels DD-RSH-CAM was 16% of the gap off on average, which passed our mark. It missed on 3d metals on a site, on interstitials, in Ge, on single acceptors, on interstitial hydrogen and on 3d metals. The tests of the method as it's run here weren't blind: the calculation, and our rules for which values count, were refined after results on those cases had been seen, though nothing was fitted to them. In earlier blind tests against measurement, all three passed our mark on hydrogen and missed it on single donors, and r²SCAN passed it on 3d metals and missed it on single acceptors. In the tallies, a charge of 0 or two equal charges count as too close to tell."], "members": [{"member": "H", "r²SCAN": 0.0, "HSE06": 0.0, "DD-RSH-CAM": 0.0}, {"member": "C", "r²SCAN": 0.0, "HSE06": 0.0, "DD-RSH-CAM": 1.0}, {"member": "N", "r²SCAN": 0.0}, {"member": "O", "r²SCAN": -1.0, "HSE06": -1.0, "DD-RSH-CAM": 0.0}, {"member": "Si", "r²SCAN": 1.0, "HSE06": 1.0}, {"member": "S", "r²SCAN": 0.0, "HSE06": 0.0, "DD-RSH-CAM": 0.0}, {"member": "Cl", "r²SCAN": 0.0, "HSE06": 0.0, "DD-RSH-CAM": 0.0}, {"member": "As", "r²SCAN": 1.0, "HSE06": 1.0, "DD-RSH-CAM": 1.0}, {"member": "Se", "r²SCAN": 0.0, "HSE06": 0.0, "DD-RSH-CAM": 0.0}, {"member": "Br", "note": "It has no larger supercell.", "r²SCAN": 0.0, "HSE06": 0.0}], "agreement": {"all methods": {"on_each_member's_sign": {"agree": 2, "disagree": 0, "too_close_to_tell": 7}, "on_each_pair's_order": {"agree": 15, "disagree": 0, "too_close_to_tell": 21}}, "HSE06 against r²SCAN": {"on_each_member's_sign": {"agree": 3, "disagree": 0, "too_close_to_tell": 6}, "on_each_pair's_order": {"agree": 20, "disagree": 0, "too_close_to_tell": 16}, "mean_difference": 0.0, "mean_absolute_difference_as_percent_of_the_mean_size": 0.0, "mean_absolute_difference_in_changes_between_members_as_percent_of_their_mean_size": 0.0}, "DD-RSH-CAM against r²SCAN": {"on_each_member's_sign": {"agree": 1, "disagree": 0, "too_close_to_tell": 6}, "on_each_pair's_order": {"agree": 6, "disagree": 0, "too_close_to_tell": 15}, "mean_difference": 0.286, "mean_absolute_difference_as_percent_of_the_mean_size": 100.0, "mean_absolute_difference_in_changes_between_members_as_percent_of_their_mean_size": 83.3}}}, {"quantity": "the distance from the guest to its nearest atom at that charge, in Å", "methods_and_checks": ["It is VASP's, in the first supercell, after a search in PBEsol, and wasn't checked against measurement. Each functional relaxes from the last one's structure, and stops once it's predicted to gain under 8 meV more (16 in r²SCAN, after its first step), so distances may be a few hundredths of an Å off its own minimum, or still the last one's."], "members": [{"member": "H", "r²SCAN": 1.73}, {"member": "C", "r²SCAN": 1.97}, {"member": "N", "r²SCAN": 1.89}, {"member": "O", "r²SCAN": 1.69}, {"member": "Si", "r²SCAN": 1.75}, {"member": "S", "r²SCAN": 2.22}, {"member": "Cl", "r²SCAN": 2.18}, {"member": "As", "r²SCAN": 2.33}, {"member": "Se", "r²SCAN": 2.3}, {"member": "Br", "note": "It has no larger supercell.", "r²SCAN": 2.28}]}]}